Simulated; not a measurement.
{"formula": "AgZnAlF6", "space_group": "P-31c", "property": "Seebeck coefficient against doping and temperature", "of": {"carriers": "electrons"}, "method": {"name": "Boltzmann equation at a constant relaxation time, on r²SCAN's bands with spin–orbit coupling", "program": "The DFT code and BoltzTraP2 26.3.1", "known_error": "In our only tests with gaps over 1 eV in r²SCAN, on three oxides and TiCoSb, whose gaps reach 2.2 eV, it fell short of all 14 measured coefficients, typically by a third. Our checks add no k-points between the lines that a note describes, so a value can occasionally be off by several times what they show, above all where many bands cross near an edge, as in a supercell."}, "notes": ["Each mass is that of one parabolic band with as many electrons and the same conductivity or Seebeck coefficient.", "The values without an axis are for grains of all orientations side by side.", "While one sign of carrier conducts, the coefficient depends on how the relaxation time changes with energy, and not on its length. The second set of values has scattering in proportion to the density of states, which in doped crystals missed measurements by more, nearly always falling short, and sometimes had the wrong sign.", "The highest power factor is sought among the dopings of 10¹⁷ to 10²¹ per cm³ that give the coefficient the carriers' own sign, and leave the Fermi level within 0.5 eV of the gap.", "Doping only moves the Fermi level in the static crystal's bands, which is crude at 10²¹ per cm³. Phonon drag and polarons are left out, and whether the crystal can be so doped or so heated isn't calculated.", "The remaining notes are on the crystal's structure and ground state.", "r²SCAN puts Cu's and Ag's filled d levels too high, so such a compound's gap is typically 1 to 2 eV too narrow, and can close."], "structure": {"cell": {"a": 5.159, "c": 10.248}, "sites": [["Ag", "2b", 0, 0, 0], ["Zn", "2c", "1/3", "2/3", 0.25], ["Al", "2d", "2/3", "1/3", 0.25], ["F", "12i", 0.0313, 0.3894, 0.6501]], "relaxed_in": "r²SCAN", "starting_structure": "a calculated one from the Alexandria database"}, "values": {"net_doping_per_cm3": [1e+18, 1e+19, 1e+20, 1e+21], "seebeck_coefficient_microvolt_per_K": {"300 K": [-415, -223, -73, null], "600 K": [-504, -308, -132, null], "900 K": [-558, -361, -175, null]}, "seebeck_coefficient_with_scattering_by_density_of_states_microvolt_per_K": {"300 K": [-370, -182, null, null], "600 K": [-459, -264, -96, null], "900 K": [-510, -314, -134, null]}, "seebeck_coefficient_by_axis_microvolt_per_K": {"a": {"300 K": [-414, -223, -73, null], "600 K": [-504, -308, -132, null], "900 K": [-557, -360, -174, null]}, "c": {"300 K": [null, null, null, null], "600 K": [-505, -309, -132, null], "900 K": [-558, -361, -176, null]}}, "conductivity_over_relaxation_time_1e18_per_ohm_m_s": {"300 K": [0.051, 0.51, 5.0, null], "600 K": [0.051, 0.5, 5.0, null], "900 K": [0.05, 0.5, 4.9, null]}, "conductivity_over_relaxation_time_by_axis_1e18_per_ohm_m_s": {"a": {"300 K": [0.052, 0.52, 5.1, null], "600 K": [0.051, 0.51, 5.0, null], "900 K": [0.05, 0.5, 4.9, null]}, "c": {"300 K": [null, null, 4.9, null], "600 K": [0.05, 0.5, 4.9, null], "900 K": [0.049, 0.49, 4.8, null]}}, "fermi_level_above_the_conduction_band_bottom_eV": {"300 K": [-0.06, 0.01, 0.14, null], "600 K": [-0.17, -0.05, 0.12, null], "900 K": [-0.31, -0.12, 0.1, null]}, "conductivity_mass_in_electron_masses": {"300 K": [0.55, 0.55, 0.56, null], "600 K": [0.56, 0.56, 0.57, null], "900 K": [0.57, 0.57, 0.58, null]}, "seebeck_mass_in_electron_masses": {"300 K": [0.54, 0.54, 0.55, null], "600 K": [0.54, 0.55, 0.55, null], "900 K": [0.55, 0.55, 0.55, null]}, "highest_power_factor_over_relaxation_time_1e10_W_per_m_K2_s": {"300 K": 3.1, "600 K": null, "900 K": 16}, "doping_at_that_power_factor_per_cm3": {"300 K": 3e+19, "600 K": null, "900 K": 2e+20}, "seebeck_coefficient_at_that_power_factor_microvolt_per_K": {"300 K": -133, "600 K": null, "900 K": -132}, "gap_of_these_bands_eV": 2.95}, "ground_state": {"method": "r²SCAN", "program": "dft", "energy_above_hull_meV_per_atom": 32, "magnetic_order": "none"}, "notes_on_the_results": {"notes": ["The bands have a gap of 2.95 eV, against a gap of 3.03 eV without spin–orbit coupling.", "Within 0.3 eV of their bottom, the conduction bands have minima at Γ (one valley).", "The sums count the calculated bands' states within 1.2 eV of the band edges, with BoltzTraP2's limit on the Fermi function's argument (fd._FD_XMAX) set to 60. For the second set, our script finds the mean squared velocity at each energy in bins of 0.005 meV, on up to eight randomly shifted k-meshes.", "BoltzTraP2 interpolated the bands from 150 k-points that symmetry leaves distinct, and misses further points near the edges by about 1 meV. The crystal's lattice planes lie up to 10.2 Å apart, so each k-point near a band edge was put on a line of 16 across the zone, at right angles to those planes. As a check, the sums were repeated with lines of half as many, and with a Fourier series that is smoother from one line to the next, each time with other random shifts. That changes the given tables of Seebeck coefficients and conductivities by 5% or less, with a coefficient's size taken as at least 86 μV/K and at most 500. Any that it changes by over 5%, or doesn't give, is null, as is an axis's coefficient wherever its conductivity is. So is any mass or power factor that rests on one, or itself changes by over 10%, or whose best doping isn't settled.", "A Seebeck coefficient is also null where the Fermi level would lie over 0.5 eV beyond the gap, which wasn't calculated."]}, "run_times": {"this_property": ["r²SCAN+SOC single point with band energies, 2 runs (18 atoms, 48 k-points): 21 s (bands at 28 k-points) and 23 s (bands at 44 k-points) on 16 vCPUs (Intel Xeon).", "r²SCAN+SOC single point with band energies (18 atoms, 48 k-points, bands at 112 k-points): 40 s on 16 vCPUs (Intel Xeon).", "BoltzTraP2, band interpolation and Boltzmann transport, 3 runs (18 atoms, 12 bands): from 11 s (150 irreducible k-points) to 16 s (78 irreducible k-points) on 4 vCPUs (AMD EPYC), summing to 40 s.", "BoltzTraP2, band interpolation and search for valleys (18 atoms, 12 bands, 44 irreducible k-points): 3 s on 4 vCPUs (Intel Xeon).", "Together these used 25 vCPU-minutes."]}}